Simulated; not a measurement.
{"formula": "BaSr2Mg3", "space_group": "P4/mmm", "property": "relaxed structure and formation energy", "method": {"name": "r²SCAN", "program": "dft", "known_error": "On alloys and other crystals with few anions or none in our tests, it missed measured formation enthalpies by 0.05 eV per atom and volumes by 1.5% on average. Its competing phases and elements may have used any of our builds. Put on one zero, their energies agreed within 0.13 meV per atom in nine of ten, but about one magnetic run in fifty ended in another state."}, "notes": ["A learned potential took the relaxation's first steps, and DFT finished it. No distortion of lower symmetry was looked for, except any that an order of spins or orbitals brings, so the crystal may be unstable against one.", "The hull is built from a list of measured and predicted phases of these elements, in the same method. Most of those were relaxed by a learned potential and then loosely by DFT, which in a few left the potential's cell as it was.", "The states at the Fermi level are averaged over about 0.1 eV.", "A label such as Mg1 counts that element's sites, in the structure's order.", "The formation energy is relative to bcc Ba, fcc Sr (ferromagnetic in r²SCAN, unlike the real metal; the moments lower that metal by about 8 meV per Sr atom) and hcp Mg.", "Our list of phases has no other structure of this formula, so none was compared."], "structure": {"cell": {"a": 4.257, "c": 12.764}, "sites": [["Ba", "1a", 0, 0, 0], ["Sr", "2g", 0, 0, 0.3389], ["Mg", "1d", 0.5, 0.5, 0.5], ["Mg", "2h", 0.5, 0.5, 0.181]], "relaxed_in": "r²SCAN", "before_relaxation": {"source": "a calculated one from the Alexandria database", "space_group": "P4/mmm", "cell": {"a": 4.241, "c": 12.715}, "sites": [["Ba", "1a", 0, 0, 0], ["Sr", "2g", 0, 0, 0.3396], ["Mg", "1d", 0.5, 0.5, 0.5], ["Mg", "2h", 0.5, 0.5, 0.1795]]}}, "values": {"formation_energy_eV_per_atom": -0.047, "energy_above_hull_meV_per_atom": 41, "cohesive_energy_eV_per_atom": 1.84, "band_gap_eV": 0.0, "states_at_fermi_level_per_eV_per_atom": 0.82, "unenhanced_sommerfeld_coefficient_mJ_per_K2_per_mol_of_atoms": 1.93, "density_g_per_cm3": 2.77, "volume_Å3_per_atom": 38.54, "magnetic_order": "none", "dimensions_of_bonding": 3, "is_polar": false, "nearest_neighbours_Å": {"Sr–Mg": 3.62, "Ba–Mg": 3.79}, "neighbours": {"Ba": "8 Mg at 3.79 Å, 4 Ba at 4.26 Å and 2 Sr at 4.33 Å", "Sr": "8 Mg (4 at 3.62 and 4 at 3.65 Å), 5 Sr (1 at 4.11 and 4 at 4.26 Å) and 1 Ba at 4.33 Å", "Mg1": "8 Sr at 3.65 Å", "Mg2": "4 Sr at 3.62 Å and 4 Ba at 3.79 Å"}, "lowest_mixture_of_other_formulas": [{"formula": "SrMg2", "space_group": "P6_3/mmc", "share_of_atoms": 0.75, "formation_energy_eV_per_atom": -0.111, "structure_is_from": "the Materials Project"}, {"formula": "Ba13Sr2", "space_group": "P-1", "share_of_atoms": 0.188, "formation_energy_eV_per_atom": -0.022, "structure_is_from": "Alexandria"}, {"formula": "BaSr17", "space_group": "C2/m", "share_of_atoms": 0.062, "formation_energy_eV_per_atom": -0.006, "structure_is_by_analogy": true}], "energy_above_that_mixture_meV_per_atom": 41}, "notes_on_the_results": {"notes": ["The relaxed crystal is itself among the listed phases, one from Alexandria.", "No lower state came from starting with parallel or opposed spins."]}, "run_times": {"relaxation_and_ground_state": ["The learned potential PET-MAD, first guess at the structure, which DFT may not use (6 atoms): 10 s on 4 vCPUs (AMD EPYC).", "r²SCAN single point, 9 runs: from 5 s (6 atoms, 128 k-points, light settings) to 36 s (12 atoms, 64 k-points, spin-polarised, light settings) on 4 vCPUs (AMD EPYC), summing to 2.1 min.", "r²SCAN relaxation (6 atoms, 144 k-points, 6 steps): 19 s on 4 vCPUs (AMD EPYC).", "r²SCAN relaxation (6 atoms, 384 k-points, 5 steps): 8 s on 16 vCPUs (AMD EPYC).", "r²SCAN single point with band energies (6 atoms, 243 k-points, bands at 121 k-points): 12 s on 4 vCPUs (AMD EPYC).", "Together these used 13 vCPU-minutes."]}}